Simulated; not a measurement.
{"formula": "NaPrO2", "space_group": "I4_1/amd", "property": "phonon spectrum", "method": {"name": "harmonic phonons by finite displacements in r²SCAN", "program": "Our DFT code for the forces and phonopy 4.13 for the interpolation, with our own scripts for the force constants and sums", "known_error": "In our tests of r²SCAN on insulators without moments, the highest optical frequency at Γ, without any longitudinal shift, was typically 1.3% from the measured one (91 crystals) and the entropy at 298 K 1.2% (62), with nine in ten within about 6 and 4%, but one soft polar mode was 30% too low."}, "notes": ["The force constants are from frozen waves at 10 distinct wavevectors, on a superlattice that is at least 13 Å across.", "The LO–TO splitting is from Born charges and ε∞ found by perturbation theory in our DFT code with r²SCAN.", "The optical frequencies at Γ are without the shift of the longitudinal modes.", "The sums over the modes are given whether or not the crystal survives to each temperature, and leave out anharmonicity and thermal expansion.", "The sums also lack the part of the 4f electrons that are held in the core.", "An instability between the calculated wavevectors could be missed, as could a weak one to a uniform strain.", "The Debye temperature is that of a Debye spectrum with the same mean frequency, and can lie far from the usual one, which rests on the sound waves.", "The dispersion's lines are in the reciprocal axes of the conventional cell, and run from Γ up to the wave that doubles the primitive cell. A point with * is interpolated, which is least sure for the lowest branches, and can make a real mode imaginary. At ζ = 0 the longitudinal modes have their shift for that direction.", "Wavevectors q are in the reciprocal axes of the conventional cell.", "Our tests of these vibrations against measurement had no crystal with a partly filled 4f shell in the core.", "The remaining notes are on the crystal's structure and ground state.", "Pr is calculated as trivalent, with its 4f electrons held in the core, so their moment and levels are left out. Its PAW file is pslibrary's, regenerated with an added f projector that was set by agreement with VASP.", "Pr's filled 4f level can really lie above the anions' bands, and narrow the gap greatly.", "The gap in r²SCAN is usually too narrow, unless a real 4f level lies inside it."], "caution": "The crystal's structure or ground state is in some doubt; see the notes after the results.", "values": {"has_imaginary_modes": false, "highest_frequency_cm-1": 573, "optical_frequencies_at_gamma_cm-1": [79, 85, 113, 113, 194, 204, 204, 217, 217, 250, 250, 259, 261, 261, 342, 342, 362, 369, 385, 386, 386], "highest_longitudinal_frequency_at_gamma_cm-1": 568, "frequencies_at_zone_boundary_cm-1": {"q = (1/2, 0, 1/2)": [59, 82, 88, 117, 131, 136, 168, 194, 202, 220, 222, 231, 240, 256, 272, 274, 297, 330, 344, 356, 376, 382, 525, 554], "q = (1/2, 1/2, 0)": [64, 64, 122, 122, 140, 140, 163, 163, 199, 199, 244, 244, 253, 253, 305, 305, 311, 311, 366, 366, 424, 424, 567, 567], "q = (0, 0, 1)": [65, 65, 88, 88, 97, 97, 134, 134, 181, 181, 234, 234, 250, 250, 268, 268, 314, 314, 330, 330, 392, 392, 465, 465]}, "dispersion_cm-1": {"(ζ, 0, 0)": {"ζ = 0": [0, 0, 0, 79, 85, 113, 113, 194, 204, 204, 217, 220, 250, 250, 259, 261, 301, 342, 362, 369, 385, 386, 386, 568], "ζ = 1/4*": [52, 59, 70, 75, 113, 127, 143, 184, 212, 213, 216, 231, 248, 258, 265, 268, 301, 334, 340, 357, 372, 386, 475, 573], "ζ = 1/2": [74, 74, 87, 89, 132, 147, 171, 186, 201, 220, 221, 230, 246, 271, 275, 280, 286, 330, 339, 346, 382, 383, 525, 554], "ζ = 3/4*": [71, 71, 83, 102, 116, 125, 148, 163, 189, 199, 230, 236, 250, 258, 259, 274, 301, 319, 335, 358, 378, 392, 500, 513], "ζ = 1": [65, 65, 88, 88, 97, 97, 134, 134, 181, 181, 234, 234, 250, 250, 268, 268, 314, 314, 330, 330, 392, 392, 465, 465]}, "(ζ, ζ, 0)": {"ζ = 0": [0, 0, 0, 79, 85, 113, 113, 194, 204, 204, 217, 220, 250, 250, 259, 261, 301, 342, 362, 369, 385, 386, 386, 568], "ζ = 1/8*": [32, 38, 75, 76, 92, 122, 131, 187, 205, 213, 215, 229, 247, 258, 259, 261, 307, 336, 352, 363, 366, 394, 450, 568], "ζ = 1/4": [48, 68, 77, 108, 131, 138, 152, 176, 209, 209, 224, 237, 244, 246, 270, 290, 313, 315, 347, 375, 380, 411, 511, 570], "ζ = 3/8*": [58, 67, 105, 122, 144, 147, 151, 168, 204, 218, 225, 239, 241, 256, 286, 303, 317, 326, 337, 380, 408, 424, 551, 570], "ζ = 1/2": [64, 64, 122, 122, 140, 140, 163, 163, 199, 199, 244, 244, 253, 253, 305, 305, 311, 311, 366, 366, 424, 424, 567, 567]}, "(0, 0, ζ)": {"ζ = 0": [0, 0, 0, 85, 112, 113, 113, 194, 204, 204, 217, 217, 250, 250, 261, 261, 342, 342, 362, 369, 385, 386, 386, 495], "ζ = 1/4*": [22, 22, 29, 89, 110, 112, 112, 190, 199, 199, 222, 222, 250, 250, 262, 262, 341, 341, 345, 358, 387, 387, 406, 493], "ζ = 1/2": [42, 42, 55, 96, 107, 107, 108, 179, 190, 190, 229, 229, 250, 250, 264, 264, 320, 336, 336, 346, 389, 389, 429, 487], "ζ = 3/4*": [58, 58, 74, 97, 101, 101, 115, 159, 184, 184, 233, 233, 250, 250, 267, 267, 308, 330, 332, 332, 391, 391, 449, 478], "ζ = 1": [65, 65, 88, 88, 97, 97, 134, 134, 181, 181, 234, 234, 250, 250, 268, 268, 314, 314, 330, 330, 392, 392, 465, 465]}}, "density_of_states": {"bin_width_cm-1": 40, "percent_of_modes": [1, 7, 10, 10, 6, 16, 14, 6, 10, 8, 3, 1, 2, 4, 2]}, "mean_frequency_cm-1": 252, "mean_frequency_by_element_cm-1": {"Na": 181, "Pr": 146, "O": 339}, "debye_temperature_of_the_mean_frequency_K": 483, "widest_gap_cm-1": 0, "zero_point_energy_meV_per_atom": 46.8, "vibrational_free_energy_meV_per_atom": {"50 K": 46, "100 K": 44, "200 K": 31, "298 K": 9, "600 K": -100, "1000 K": -301}, "vibrational_entropy_J_per_K_mol_atoms": {"50 K": 2.1, "100 K": 7.2, "200 K": 17.6, "298 K": 25.8, "600 K": 41.9, "1000 K": 54.3}, "isochoric_heat_capacity_J_per_K_mol_atoms": {"50 K": 4.3, "100 K": 11.0, "200 K": 18.7, "298 K": 21.7, "600 K": 24.0, "1000 K": 24.6}, "isochoric_specific_heat_at_298_K_J_per_g_K": 0.442, "mean_on_site_force_constant_N_per_m": {"Na": 52, "Pr": 221, "O": 120}, "rms_displacement_along_one_axis_at_298_K_Å": {"Na": 0.15, "Pr": 0.072, "O": 0.091}, "rms_displacement_along_one_axis_at_0_K_Å": {"Na": 0.072, "Pr": 0.032, "O": 0.06}, "rms_displacement_by_axis_at_298_K_Å": {"Na": {"c": 0.222, "perpendicular to c": 0.095}, "Pr": {"c": 0.076, "perpendicular to c": 0.071}, "O": {"c": 0.099, "perpendicular to c": 0.087}}}, "structure": {"origin_choice": 2, "cell": {"a": 4.784, "c": 11.135}, "sites": [["Na", "4a", 0, 0.75, 0.125], ["Pr", "4b", 0, 0.25, 0.375], ["O", "8e", 0, 0.25, 0.156]], "relaxed_in": "r²SCAN", "starting_structure": "a calculated one from the Materials Project"}, "ground_state": {"method": "r²SCAN", "program": "our DFT code", "energy_above_hull_meV_per_atom": 0, "magnetic_order_without_4f_moments": "none"}, "notes_on_the_results": {"notes": ["The zone's boundary is listed only where a wave doubles the cell. The softest mode there has 57% of its kinetic energy on Pr and 34% on Na, and moves the atoms mostly along c. Na moves furthest.", "The spectrum has no gap wider than 6 cm⁻¹.", "The remaining notes are on the crystal's structure and ground state.", "Learned potentials relaxed some other structures of this formula and put them higher, and DFT didn't calculate them, so one may still be lower."]}, "run_times": {"this_property": ["Our DFT code, r²SCAN single point, 21 runs: from 7 s (8 atoms, 128 k-points) to 34 s (16 atoms, 64 k-points) on 4 vCPUs (AMD EPYC), summing to 8.5 min.", "Our DFT code, r²SCAN single point, 21 runs (32 atoms, 32 k-points): 18 to 26 s each on 16 vCPUs (AMD EPYC), summing to 7.2 min.", "Our DFT code, r²SCAN DFPT permittivity and Born charges with their ground state (8 atoms, 75 k-points, 144-point k-mesh for the field's response in a reduced basis, 384-point k-mesh for the sum of the electric susceptibility): 1.9 min on 4 vCPUs (AMD EPYC).", "phonopy, phonon spectrum and thermal properties from given force constants (8 atoms): 2 s on 4 vCPUs (Intel Xeon).", "phonopy, phonon density of states from given force constants (8 atoms): 2 s on 4 vCPUs (Intel Xeon).", "phonopy, phonon dispersion from given force constants (8 atoms): 2 s on 4 vCPUs (Intel Xeon).", "Together these used 2.6 vCPU-hours."]}}